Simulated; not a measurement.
{"formula": "MgTiO3", "space_group": "R-3", "property": "point defect", "of": {"defect": "Ti vacancy"}, "method": {"name": "HSE06 supercell at one k-point, with the atoms held where r²SCAN left them after a search in PBEsol, and corrected for its size", "program": "VASP 6.6.1, with our DFT code for the band gap and the permittivities, and pydefect 0.10.1 for the correction", "known_error": "This sort of defect wasn't checked systematically, but donors' levels deeper than 0.1 eV were 0.3 eV from measured ones on average, and anion vacancies' 0.5 eV."}, "notes": ["Charges from +4 to −4 were calculated, in a supercell of 80 atoms whose images lie 10.1 Å apart. There, at one mean-value k-point, away from Γ, VASP relaxed 70 defect structures with PBEsol, and then, with r²SCAN, the best at each charge that the defect held. A relaxation stops, often at its first step in the second functional, once it is predicted to gain under 4 meV more in the first or 8 meV in the second, and that gain is counted. One that runs out of steps may have up to 50 meV left. The size correction (after Kumagai and Oba) uses a static permittivity of 12 to 21 by axis.", "At a charge of −2 or above, the vacancy's holes can bond the anions around it in many ways. So further starting structures brought those anions together, or moved one towards the empty site. The most promising new structures, if any, were also relaxed in r²SCAN, and count where it finds them clearly lower. A still lower one isn't ruled out.", "Only the nearest neighbours are listed, so longer bonds may be left out.", "In such a compound of Ti, HSE06's gap may be too wide as well as too narrow, and the levels' depths err with it.", "The remaining notes are on the crystal's structure and ground state.", "In a wide-gap oxide of Ti, V, Nb, Ta, Mo or W, the gap in r²SCAN is typically 0 to 15% below the measured edge of absorption, by our tests."], "caution": "Some of these results are doubtful; see the notes after them.", "values": {"host_band_gap_eV": 5.31, "stable_charges": null, "transition_levels": [{"charges": "+4/+1", "above_valence_band_eV": null, "below_conduction_band_eV": null}, {"charges": "+1/0", "above_valence_band_eV": 1.89, "below_conduction_band_eV": 3.42}, {"charges": "0/-3", "above_valence_band_eV": 2.54, "below_conduction_band_eV": 2.77}, {"charges": "-3/-4", "above_valence_band_eV": 2.77, "below_conduction_band_eV": 2.54}]}, "structure": {"cell": {"a": 5.054, "c": 13.879}, "sites": [["Mg", "6c", 0, 0, 0.1454], ["Ti", "6c", 0, 0, 0.356], ["O", "18f", 0.0177, 0.3717, 0.92]], "relaxed_in": "r²SCAN", "starting_structure": "a measured one from the Crystallography Open Database"}, "ground_state": {"method": "r²SCAN", "program": "our DFT code", "energy_above_hull_meV_per_atom": 0, "magnetic_order": "none"}, "notes_on_the_results": {"notes": ["VASP then ran HSE06 on nine of the defect's structures and on the perfect cell, with the atoms held. Those are the states that were stable in r²SCAN or might become so, and the hybrid hasn't tested any other charge. The valence-band top is the perfect cell's highest level, moved by r²SCAN's step from its k-point to the true top, and the gap of 5.3 eV is HSE06's by our DFT code.", "The study in r²SCAN has these doubts. The closed shell at a charge of +2 came out unstable beside a stable open one, from whose structure it wasn't started. So a lower form or spin of it may have been missed, and its energy and levels aren't settled. With the Fermi level at the conduction-band bottom, Mg on Ti's site and a distant vacancy of Mg together cost 2.3 eV less, so there this vacancy may turn into such a pair. The hybrid ran only on its structures, so a level beside a charge of +2 isn't settled here either.", "As the Fermi level rises through the gap, the defect's charge seems to go from +4 to +1, then 0, then −3, then −4. (+4/+1) isn't settled, and came out 0.87 eV above the valence-band top and 4.44 eV below the conduction-band bottom. It takes more than one electron at once (negative U), and there the charge +3 lies 0.29 eV higher and +2 lies 0.82 eV higher. (+1/0) lies 1.89 eV above the valence-band top and 3.42 eV below the conduction-band bottom. (0/−3) lies 2.54 eV above the valence-band top and 2.77 eV below the conduction-band bottom. It takes more than one electron at once (negative U), and there the charge −1 lies 0.21 eV higher and −2 lies 0.46 eV higher. (−3/−4) lies 2.77 eV above the valence-band top and 2.54 eV below the conduction-band bottom.", "Counting from the valence-band top, the study from r²SCAN's energies, in the same gap, has (+4/+3) at 0.70 eV; (+3/+1) at 0.74 eV; (+1/0) at 1.83 eV; (0/−3) at 2.41 eV; (−3/−4) at 2.74 eV. Not all of that study's levels are settled.", "At a charge of −4, its 6 nearest O (at first 1.86 to 2.10 Å away) move about 0.2 Å outwards. At a charge of −3, with one unpaired electron and 77% of the atoms' spin on one O, its 6 nearest O (at first 1.86 to 2.10 Å away) move about 0.2 Å outwards. At a charge of 0, one O atom nearby moves 1.8 Å, into the empty site, and then has 2 O at 1.49 Å. At a charge of +1, with one unpaired electron and 78% of the atoms' spin on two O, one O atom nearby moves 1.8 Å, into the empty site, and then has 2 O at 1.33 to 1.38 Å. At a charge of +4, one O atom nearby moves 2.6 Å, into the empty site, and then has 2 O at 1.46 Å, while one other O atom moves 1.8 Å, and 6 atoms have between them formed 4 O–O bonds of 1.42 to 1.52 Å.", "At a charge of +3, HSE06 leaves a force of 1.5 eV/Å, net of any in the perfect cell, on an atom of a localised state that misses being stable by 0.29 eV, so that state might gain up to some tenths of an eV by relaxing."]}, "run_times": {"this_property": ["Our DFT code, r²SCAN single point (10 atoms, 98 k-points): 4 s on 4 vCPUs (AMD EPYC).", "Our DFT code, HSE06 single point with band energies (10 atoms, 4×4×4 k-mesh, bands at 4 k-points): 26 s on 16 vCPUs (AMD EPYC).", "Our DFT code, r²SCAN single point with band energies (10 atoms, 6×6×6 k-mesh, bands at 4 k-points): 7 s on 4 vCPUs (AMD EPYC).", "Our DFT code, r²SCAN DFPT Γ-point phonons, permittivity and Born charges with their ground state (10 atoms, 98 k-points, further k-points of its own for the field's response): 7 s on 16 vCPUs (AMD EPYC).", "pydefect, finite-size charge corrections, 76 runs: 2 to 3 s each on 4 vCPUs, summing to 2.9 min.", "Its runs, timed or not, include those on the perfect crystal, and the semilocal search for the defect's structures."]}}